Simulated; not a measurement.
{"formula": "YIr2Ga2", "space_group": "P4/nmm", "property": "orbital make-up of the electronic states", "method": {"name": "r²SCAN, with Löwdin's projections of the states", "program": "our DFT code", "known_error": "In our tests on 61 crystals, our DFT code and VASP agreed within 0.05 eV on a centre and 1 point on a share nine times in ten, but another choice of orbitals often changes a share by 10 to 60% of itself, and typically moves a centre by 0.1 eV, or by 0.3 for an early metal's d and 0.7 for a metal's p."}, "notes": ["Our DFT code projects the states on free atoms' orbitals, made orthogonal by Löwdin's method, and our own script averages over energy, so counts and shares are approximate.", "A shell's centre is the mean energy of the middle 80% of its filled states, over all its element's atoms, and its marks are the means around their 10% and 90% points. Its count includes its share of the bonds, so a formally empty shell has one too.", "Energies are from the Fermi level, and states are counted down to −12 eV, or −17 for Y 4d, Ga 4s and Ga 4p. A shell may have gaps between its marks, so its centre is a mean and needn't be a level. Weight in a distant band can pull a mark far out, and the centre too.", "Densities of states are of both spins, and are converged to about 5%, except beside narrow peaks and in dips. Those at the Fermi level are averaged over about 0.1 eV, so beside a steep edge they take in its tail.", "The rest of the states lies in shells that aren't named, such as most elements' outer s, or in no orbital, as between the atoms. Most metals' empty p shells aren't projected on, so their neighbours' counts and shares take in part of that weight.", "The d shell of Y is wide enough to take in part of the neighbours' states, so its weight in the filled states and at the Fermi level can be too high.", "These states are calculated without spin–orbit coupling, which would split Ir 5d."], "values": {"filled_shells": {"Y 4d": {"electrons_per_atom": 1.8, "centre_eV": -2.93, "lower_mark_eV": -7.0, "upper_mark_eV": -0.4}, "Ir 5d": {"electrons_per_atom": 8.1, "centre_eV": -2.71, "lower_mark_eV": -4.8, "upper_mark_eV": -1.2}, "Ga 4s": {"electrons_per_atom": 1.1, "centre_eV": -7.31, "lower_mark_eV": -9.4, "upper_mark_eV": -2.9}, "Ga 4p": {"electrons_per_atom": 2.2, "centre_eV": -3.65, "lower_mark_eV": -6.9, "upper_mark_eV": -0.8}}, "states_at_the_fermi_level_per_eV_per_atom": 0.4, "mean_states_per_eV_per_atom_in_ranges_from_the_fermi_level": {"−1.5 to 0 eV": 0.52, "−0.3 to 0 eV": 0.43, "0 to 0.3 eV": 0.41, "0 to 1.5 eV": 0.46}, "shares_at_the_fermi_level_percent": {"Ir 5d": 34, "Ga 4p": 29, "Y 4d": 23, "Ga 4s": 5, "the rest": 8}, "states_at_the_fermi_level_per_eV_per_atom_of_its_element": {"Y 4d": 0.47, "Ir 5d": 0.35, "Ga 4s": 0.048, "Ga 4p": 0.3}}, "structure": {"origin_choice": 2, "cell": {"a": 4.22, "c": 10.078}, "sites": [["Y", "2c", 0.25, 0.25, 0.2342], ["Ir", "2a", 0.75, 0.25, 0], ["Ir", "2c", 0.25, 0.25, 0.6313], ["Ga", "2b", 0.75, 0.25, 0.5], ["Ga", "2c", 0.25, 0.25, 0.8723]], "relaxed_in": "r²SCAN", "starting_structure": "a calculated one from the Open Quantum Materials Database"}, "ground_state": {"method": "r²SCAN", "program": "our DFT code", "energy_above_hull_meV_per_atom": 5, "magnetic_order": "none"}, "notes_on_the_results": {"notes": ["Within 1.5 eV of the Fermi level the density of states, per eV and atom and averaged over about 0.1 eV, is highest (1.04) at the lower end of that range. Within 1.5 eV of the Fermi level it is lowest (0.31) at +1.30 eV."]}, "run_times": {"this_property": ["Our DFT code, r²SCAN single point with density of states (10 atoms, 324 k-points, 1,792-point k-mesh for the density of states): 18 s on 16 vCPUs (AMD EPYC)."]}}